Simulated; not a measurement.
{"formula": "MgCoMn3O8", "space_group": "R-3m", "property": "relaxed structure and formation energy", "method": {"name": "r²SCAN+U (U = 2.3 eV on Co and 1.7 eV on Mn)", "program": "dft", "known_error": "On oxides and halides with a U in our tests, it missed measured formation enthalpies by 0.03 eV per atom and volumes by 1% on average. Its competing phases and elements may have used any of our builds. Put on one zero, their energies agreed within 0.13 meV per atom in nine of ten, but about one magnetic run in fifty ended in another state."}, "notes": ["The hull is built from a list of measured and predicted phases of these elements, in the same method. Most of those were relaxed by a learned potential and then loosely by DFT, which in a few left the potential's cell as it was.", "The energies of the metals with a U, and of O₂, F₂ and Cl₂, each have a shift that is fitted to measured formation enthalpies.", "A label such as O1 counts that element's sites, in the structure's order.", "The formation energy is relative to hcp Mg, Co's fitted energy, Mn's fitted energy and O₂'s fitted energy.", "The relaxed crystal is itself among the listed phases, one from the Materials Project.", "In our tests on oxides, the gap in r²SCAN with a U missed measured ones by 0.5 eV on average, and was about as often too wide as too narrow.", "r²SCAN+U can choose the wrong magnetic order, or give one to a crystal that really has none."], "caution": "Some of these results are doubtful; see the notes after them.", "structure": {"cell": {"a": 5.789, "c": 14.727}, "sites": [["Mg", "3a", 0, 0, 0], ["Co", "3b", 0, 0, 0.5], ["Mn", "9e", 0.5, 0, 0], ["O", "6c", 0, 0, 0.2674], ["O", "18h", 0.1544, 0.8456, 0.5982]], "relaxed_in": "r²SCAN+U (U = 2.3 eV on Co and 1.7 eV on Mn)", "before_relaxation": {"source": "a calculated one from the Materials Project", "space_group": "C2/m", "cell": {"a": 10.1, "b": 5.91, "c": 5.973, "beta": 125.38}, "sites": [["Mg", "2a", 0, 0, 0], ["Co", "2d", 0, 0.5, 0.5], ["Mn", "2b", 0, 0.5, 0], ["Mn", "4f", 0.25, 0.25, 0.5], ["O", "4i", 0.2561, 0, 0.2953], ["O", "4i", 0.2626, 0, 0.7295], ["O", "8j", 0.0169, 0.2665, 0.2431]]}}, "values": {"formation_energy_eV_per_atom": -1.945, "energy_above_hull_meV_per_atom": 51, "band_gap_eV": 1.74, "gap_is_direct": false, "least_direct_gap_eV": 1.76, "density_g_per_cm3": 4.38, "volume_Å3_per_atom": 10.96, "magnetic_order": "ferrimagnetic", "kind_of_order_is_decided_in_this_method": true, "net_moment_μB_per_formula_unit": 6.0, "dimensions_of_bonding": 3, "is_polar": false, "nearest_neighbours_Å": {"Mn–O": 1.9, "Mg–O": 2.06, "Co–O": 2.12}, "neighbours": {"Mg": "6 O at 2.06 Å [MgO₆ octahedron, angles 82 to 98°]", "Co": "6 O at 2.12 Å [CoO₆ octahedron, angles 79 to 101°]", "Mn": "6 O (4 at 1.90 and 2 at 1.93 Å) [MnO₆ octahedron, angles 82 to 98°]", "O1": "3 Mn at 1.93 Å", "O2": "2 Mn at 1.90 Å, 1 Mg at 2.06 Å and 1 Co at 2.12 Å"}, "shortest_distances_of_other_pairs_Å": {"Mg–Mn": 2.89, "Mn–Mn": 2.89, "Co–Mn": 2.97}, "lowest_mixture_of_other_formulas": [{"formula": "Co2Mn3O8", "space_group": "Pmn2_1", "share_of_atoms": 0.5, "formation_energy_eV_per_atom": -1.723, "structure_is_from": "the Materials Project"}, {"formula": "Mg2Mn3O8", "space_group": "R-3m", "share_of_atoms": 0.5, "formation_energy_eV_per_atom": -2.27, "structure_is_by_analogy": true}], "energy_above_that_mixture_meV_per_atom": 51}, "notes_on_the_results": {"notes": ["DFT reaches this structure both by itself and after a learned potential has taken the relaxation's first steps. No distortion of lower symmetry was looked for, except any that an order of spins or orbitals brings, so the crystal may be unstable against one.", "The crystal's relaxation began in space group C2/m with 13 atoms in the primitive cell, and ended within 0.03 Å of the higher symmetry of space group R-3m.", "Through its 6 O, Mg shares edges with 6 Mn, and corners with 6 Co. Through its 6 O, Co shares edges with 6 Mn, and corners with 6 Mg. Through its 6 O, Mn shares edges with 2 Mg, 2 Co and 4 Mn.", "Another structure of this formula, one from the Materials Project in space group Cm, lies 25 meV per atom above the crystal.", "Occupations of the d shells' natural orbitals, out of 1 for each spin, with U = 2.3 eV on Co and 1.7 eV on Mn: Co, majority 1.00 × 3, 0.99 × 2 and minority 0.99, 0.98, 0.12 × 2, 0.03; Mn, majority 1.00, 0.99 × 2, 0.51 × 2 and minority 0.32 × 2, 0.13, 0.11, 0.10.", "The electrons with a U may settle in several states, and this is the lowest that a search found in this cell.", "The band gap is indirect, from the zone-boundary point k = (0, 0.5, 1) to a point near k = (0, 0.44, 1.12). Both edges of the gap belong to the majority spin. The least direct gap within one spin lies at the zone-boundary point k = (0, 0.5, 1). Here k is in the reciprocal axes of the conventional cell."]}, "run_times": {"relaxation_and_ground_state": ["The learned potential PET-OMat, first guess at the structure, which DFT may not use (13 atoms): 10 s on 4 vCPUs (Intel Xeon).", "r²SCAN+U single point, 15 runs: from 6 s (13 atoms, 4×4×4 k-mesh, light settings) to 18 s (26 atoms, 32 k-points, spin-polarised, light settings) on 4 vCPUs (AMD EPYC), summing to 2.9 min.", "r²SCAN+U single point, 3 runs (26 atoms, spin-polarised, light settings): from 10 s (36 k-points) to 17 s (32 k-points) on 16 vCPUs, summing to 38 s.", "r²SCAN+U search for the lowest filling of the orbitals, 3 runs (13 atoms, 16 k-points, spin-polarised, light settings): 9 to 90 s each on 4 vCPUs (AMD EPYC), summing to 3.0 min.", "r²SCAN+U relaxation, 5 runs (13 atoms, spin-polarised): from 10 s (48 k-points, 5 steps) to 20 s (294 k-points, 2 steps) on 16 vCPUs, summing to 73 s.", "r²SCAN+U single point with band energies, 3 runs (13 atoms, 294 k-points, spin-polarised): from 14 s (bands at 54 k-points) to 27 s (bands at 60 k-points) on 16 vCPUs, summing to 63 s.", "Together these used 71 vCPU-minutes."]}}